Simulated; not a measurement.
{"formula": "Pt6Cu5P", "space_group": "C2/m", "property": "relaxed structure and formation energy", "method": {"name": "r²SCAN", "program": "our DFT code", "known_error": "On alloys and other crystals with few anions or none in our tests, it missed measured formation enthalpies by 0.05 eV per atom and volumes by 1.5% on average. Its competing phases and elements may have used any of our builds. Put on one zero, their energies agreed within 0.13 meV per atom in nine of ten, but about one magnetic run in fifty ended in another state."}, "notes": ["A learned potential took the relaxation's first steps, and DFT finished it. No distortion of lower symmetry was looked for, except any that an order of spins or orbitals brings, so the crystal may be unstable against one.", "The values with spin–orbit coupling rest on a further run, with no atom moved. All the others leave it out. In our tests on six compounds, our DFT code and VASP differed by 0.01 eV per atom on average in the coupling's effect on the formation energy.", "The hull is built from a list of measured and predicted phases of these elements, in the same method. Most of those were relaxed by a learned potential and then loosely by DFT, which in a few left the potential's cell as it was.", "In our tests the cohesive energies of 22 transition metals missed by 0.4 eV per atom on average, and a compound carries its elements' errors in proportion.", "The states at the Fermi level are averaged over about 0.1 eV.", "A label such as Pt1 counts that element's sites, in the structure's order.", "The formation energy is relative to fcc Pt, fcc Cu and black P (measured enthalpies usually start from red P or else from white P, which lies higher).", "Our list of phases has no other structure of this formula, so none was compared."], "structure": {"cell": {"a": 13.078, "b": 5.704, "c": 4.386, "beta": 100.07}, "sites": [["Pt", "4g", 0, 0.2595, 0], ["Pt", "8j", 0.1573, 0.2581, 0.6254], ["Cu", "2c", 0, 0, 0.5], ["Cu", "4i", 0.1685, 0, 0.1396], ["Cu", "4i", 0.3178, 0, 0.8597], ["P", "2d", 0, 0.5, 0.5]], "relaxed_in": "r²SCAN", "before_relaxation": {"source": "a calculated one from the Alexandria database", "space_group": "C2/m", "cell": {"a": 13.221, "b": 5.741, "c": 4.438, "beta": 99.73}, "sites": [["Pt", "4g", 0, 0.2595, 0], ["Pt", "8j", 0.1572, 0.2577, 0.6255], ["Cu", "2c", 0, 0, 0.5], ["Cu", "4i", 0.1685, 0, 0.14], ["Cu", "4i", 0.3181, 0, 0.86], ["P", "2d", 0, 0.5, 0.5]]}}, "values": {"formation_energy_eV_per_atom": -0.218, "energy_above_hull_meV_per_atom": 43, "cohesive_energy_eV_per_atom": 4.96, "band_gap_eV": 0.0, "states_at_fermi_level_per_eV_per_atom": 0.36, "unenhanced_sommerfeld_coefficient_mJ_per_K2_per_mol_of_atoms": 0.86, "density_g_per_cm3": 15.66, "volume_Å3_per_atom": 13.42, "magnetic_order": "none", "formation_energy_with_spin_orbit_eV_per_atom": -0.198, "band_gap_with_spin_orbit_eV": 0.0, "states_at_fermi_level_with_spin_orbit_per_eV_per_atom": 0.37, "dimensions_of_bonding": 3, "is_polar": false, "nearest_neighbours_Å": {"Pt–P": 2.46, "Cu–Cu": 2.48, "Pt–Cu": 2.51}, "neighbours": {"Pt1": "2 P at 2.59 Å, 6 Cu (2 at 2.64, 2 at 2.65 and 2 at 2.72 Å) and 4 Pt (1 at 2.74, 2 at 2.85 and 1 at 2.96 Å)", "Pt2": "1 P at 2.46 Å, 7 Cu at 2.51 to 2.71 Å and 4 Pt at 2.76 to 2.94 Å", "Cu1": "8 Pt (4 at 2.51 and 4 at 2.65 Å), 2 P at 2.85 Å and 2 Cu at 2.93 Å", "Cu2": "4 Cu (1 at 2.48, 2 at 2.86 and 1 at 2.93 Å) and 8 Pt at 2.61 to 2.71 Å", "Cu3": "3 Cu (1 at 2.48 and 2 at 2.86 Å) and 8 Pt (2 at 2.60, 4 at 2.62 and 2 at 2.72 Å)", "P": "8 Pt (4 at 2.46 and 4 at 2.59 Å) and 2 Cu at 2.85 Å"}, "lowest_mixture_of_other_formulas": [{"formula": "PtCu", "space_group": "R-3m", "share_of_atoms": 0.833, "formation_energy_eV_per_atom": -0.184, "structure_is_from": "the Materials Project"}, {"formula": "PtP2", "space_group": "Pa-3", "share_of_atoms": 0.094, "formation_energy_eV_per_atom": -0.794, "structure_is_from": "the Materials Project"}, {"formula": "Pt5P2", "space_group": "C2/c", "share_of_atoms": 0.073, "formation_energy_eV_per_atom": -0.445, "structure_is_from": "the Materials Project"}], "energy_above_that_mixture_meV_per_atom": 43}, "notes_on_the_results": {"notes": ["No lower state came from starting with parallel spins."]}, "run_times": {"relaxation_and_ground_state": ["The learned potential PET-MAD, first guess at the structure, which DFT may not use (12 atoms): 11 s on 4 vCPUs (AMD EPYC).", "Our DFT code, r²SCAN single point, 2 runs (12 atoms): 10 s (192 k-points, light settings) and 11 s (60 k-points, spin-polarised) on 4 vCPUs (AMD EPYC).", "Our DFT code, r²SCAN single point, 3 runs (12 atoms): from 9 s (192 k-points, spin-polarised, light settings) to 16 s (540 k-points) on 16 vCPUs (AMD EPYC), summing to 39 s.", "Our DFT code, r²SCAN relaxation, 2 runs (12 atoms): 14 s (270 k-points, 6 steps) and 18 s (540 k-points, 5 steps) on 16 vCPUs (AMD EPYC).", "Our DFT code, r²SCAN single point with band energies (12 atoms, 324 k-points, bands at 399 k-points): 25 s on 16 vCPUs (AMD EPYC).", "Our DFT code, r²SCAN single point with density of states (12 atoms, 135 k-points, 1,080-point k-mesh for the density of states): 10 s on 16 vCPUs (AMD EPYC).", "Our DFT code, r²SCAN+SOC single point with density of states (12 atoms, 135 k-points, 1,080-point k-mesh for the density of states): 73 s on 16 vCPUs (AMD EPYC).", "Together these used 50 vCPU-minutes."]}}